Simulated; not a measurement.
{"formula": "Ca2PdPt2", "space_group": "Immm", "property": "plasma frequency and Fermi velocity", "method": {"name": "r²SCAN", "program": "The DFT code and BoltzTraP2 26.3.1", "known_error": "In our tests on 28 metals, its plasma frequencies missed the measured ones by 13% in the median and were mostly too high, most of all in the magnets Fe and FeSn, at 1.7 and 2.6 times the measured."}, "notes": ["BoltzTraP2 interpolated the bands from 2155 irreducible k-points. The sums over the Fermi surface are at 300 K, without spin–orbit coupling. The plasma frequency is Drude's, unscreened. All electrons are taken to have one mean free path λ, which isn't calculated. Correlations that make electrons heavier are left out."], "structure": {"cell": {"a": 4.529, "b": 5.43, "c": 8.485}, "sites": [["Ca", "4i", 0, 0, 0.3029], ["Pd", "2b", 0, 0.5, 0.5], ["Pt", "4g", 0, 0.2588, 0]], "relaxed_in": "r²SCAN", "starting_structure": "a calculated one from the Alexandria database"}, "values": {"plasma_frequency_eV": 3.5, "rms_fermi_velocity_1e5_m_per_s": 5.12, "resistivity_times_mean_free_path_1e-16_ohm_m2": 22.7, "lowest_plasma_frequency_eV": 2.83, "highest_plasma_frequency_eV": 3.81, "resistivity_times_mean_free_path_along_best_axis_1e-16_ohm_m2": 17.3, "resistivity_times_mean_free_path_along_worst_axis_1e-16_ohm_m2": 41.6}, "ground_state": {"method": "r²SCAN", "program": "dft", "energy_above_hull_meV_per_atom": 3, "magnetic_order": "none"}, "notes_on_the_results": {"notes": ["The plasma frequency is 3.81 eV along b, 3.78 along a and 2.83 along c, with a root mean square of 3.50. On their own k-mesh, these sums have 0.37 states per eV and atom at the Fermi level.", "The resistivity times λ is 17.3 × 10⁻¹⁶ Ω m² along a, 19.7 along b and 41.6 along c, with a harmonic mean of 22.7."]}, "run_times": {"this_property": ["r²SCAN single point with band energies, 5 runs (5 atoms, 480 k-points): from 11 s (bands at 306 k-points) to 25 s (bands at 320 k-points) on 4 vCPUs (AMD EPYC), summing to 1.7 min.", "r²SCAN single point with band energies, 3 runs (5 atoms, 480 k-points): from 11 s (bands at 861 k-points) to 14 s (bands at 1,077 k-points) on 16 vCPUs (AMD EPYC), summing to 36 s.", "BoltzTraP2, band interpolation and Boltzmann transport, 4 runs (5 atoms, 4 bands): from 8 s (129 irreducible k-points) to 34 s (2,155 irreducible k-points) on 4 vCPUs (AMD EPYC), summing to 66 s.", "Together these used 21 vCPU-minutes."]}}